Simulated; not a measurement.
{"formula": "Sr2AuZn2", "space_group": "Amm2", "property": "electric field gradients and quadrupole couplings", "method": {"name": "r²SCAN", "program": "dft", "known_error": "These runs use's own PAW data, which differ from the ground state's."}, "notes": ["The gradients are for atoms at rest. Vzz is the tensor's principal value of largest size. A coupling is the size of eQVzz/h, for the isotope's tabulated quadrupole moment Q (Stone, IAEA, INDC(NDS)-0833, 2021). A site's number counts its element's sites in the structure's order.", "Spin–orbit coupling is left out, which can move the gradients at and beside Au. In our tests it moved some heavy elements' by next to nothing, and Bi's in Bi₂Se₃ by over half."], "caution": "Some of these results are doubtful; see the notes after them.", "values": {"sites": {"Sr1": {"Vzz_1e21_V_per_m2": 6.01, "asymmetry": 0.35, "isotope": "87Sr", "quadrupole_coupling_size_MHz": 44.3, "highest_NQR_line_MHz": 7.31}, "Sr2": {"Vzz_1e21_V_per_m2": 4.37, "asymmetry": 0.38, "isotope": "87Sr", "quadrupole_coupling_size_MHz": 32.3, "highest_NQR_line_MHz": 5.31}, "Au": {"Vzz_1e21_V_per_m2": 26.5, "asymmetry": 0.57, "Vzz_axis": "along a", "isotope": "197Au", "quadrupole_coupling_size_MHz": 351, "highest_NQR_line_MHz": 185}, "Zn1": {"Vzz_1e21_V_per_m2": -5.39, "asymmetry": 0.16, "isotope": "67Zn", "quadrupole_coupling_size_MHz": 15.9, "highest_NQR_line_MHz": 4.75}, "Zn2": {"Vzz_1e21_V_per_m2": 4.84, "asymmetry": 0.36, "isotope": "67Zn", "quadrupole_coupling_size_MHz": 14.3, "highest_NQR_line_MHz": 4.18}}}, "structure": {"cell": {"a": 4.249, "b": 4.402, "c": 14.283}, "sites": [["Sr", "2a", 0, 0, 0], ["Sr", "2a", 0, 0, 0.2527], ["Au", "2b", 0.5, 0, 0.43], ["Zn", "2b", 0.5, 0, 0.6259], ["Zn", "2b", 0.5, 0, 0.8196]], "relaxed_in": "r²SCAN", "starting_structure": "a calculated one from the Alexandria database"}, "ground_state": {"method": "r²SCAN", "program": "dft", "energy_above_hull_meV_per_atom": 69, "magnetic_order": "none"}, "notes_on_the_results": {"notes": ["By Löwdin's projections in the DFT code, Au's d orbitals hold 9.71 electrons, and dxy + dx²−y² − (dxz + dyz)/2 − dz² is 0.00, with z along the axis of Vzz. These counts move charge from anions to cations, so they compare only between sites with like neighbours, and to about 0.03 electron. A positive imbalance makes Vzz more positive, but uneven p orbitals, which aren't counted, often outweigh it.", "The gradient at Au is less sure than the known error says. Those of linear gold(I) were 11 to 38% too small, and those of square-planar gold(III) up to 1.9 mm/s off, most of all where the measured one is near zero.", "At Sr1, Sr2, Zn1 and Zn2, a coarser mesh of k-points may change the gradient by up to a quarter, or by 0.04 × 10²¹ V/m² where it is small.", "The remaining notes are on the crystal's structure and ground state.", "Another structure of this formula, one from Alexandria in space group C2/m, lies 42 meV per atom below the crystal."]}, "run_times": {"this_property": ["r²SCAN single point with electric field gradients (5 atoms, 2,940 k-points): 2.0 min on 4 vCPUs (Intel Xeon).", "r²SCAN single point with electric field gradients on a coarser k-mesh as a check (5 atoms, 1,536 k-points): 44 s on 4 vCPUs (Intel Xeon).", "r²SCAN single point (5 atoms, 672 k-points): 21 s on 4 vCPUs (AMD EPYC).", "Together these used 12 vCPU-minutes."]}}